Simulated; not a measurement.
{"formula": "Sc6PdSb2", "space_group": "P-62m", "property": "optical response and colour of a metal", "method": {"name": "r²SCAN", "program": "dft", "known_error": "In our tests on 21 metals, its reflectance near 633 nm missed the measured one by 4 percentage points in the median, but by 19 to 28 in copper, TiN and AuAl₂, and in an earlier test by 38 in VN."}, "notes": ["The spectrum is that of independent particles, without local fields or spin–orbit coupling. The free electrons' damping isn't calculated, but taken as 0.1 eV. The transitions between bands are smeared by 0.1 eV, and their lifetimes, which would smooth peaks and dips, are left out.", "A reflectance is a flat surface's at normal incidence, and the colour is that of its mirror reflection in daylight. They and ε are means over polarisations. The film is free-standing and has that mean ε, and the sunlight is AM1.5G. The sphere is far smaller than the wavelength, and a value for a range is a mean over photon energy. The dip is the lowest clear local minimum from 390 to 750 nm, and its place is only rough.", "These are the figures of the magnetic order that is given, and can change much with that order. The plasma energy and colour can be far off if the moments are false.", "The lowest plasmon is taken as the first energy at which ε₁ rises through zero with an ε₂ under 2, or under 5 if that zero is sharp. The strongest peak of energy loss can lie far higher. Over 8 eV ε₁ often grazes zero, so the plasmon can be many eV wide, and another zero could have counted. Its energy hasn't been tested against measurement.", "The remaining notes are on the crystal's structure and ground state.", "r²SCAN can give a metal moments that are too large, or that the real one lacks, and can choose the wrong order."], "values": {"unscreened_plasma_energy_of_free_electrons_eV": 2.23, "least_unscreened_plasma_energy_over_polarisations_eV": 1.46, "polarisation_of_plasmon_and_onset": "along c", "lowest_plasmon_eV": 14.39, "interband_onset_eV": null, "reflectance_percent": {"450 nm": 36, "550 nm": 39, "633 nm": 42, "650 nm": 43}, "permittivity_at_633_nm": {"ε1": 1.3, "ε2": 11}, "dip_in_reflectance": {"wavelength_nm": 490, "reflectance_percent": 36}, "interband_ε2": {"0.5 eV": 38, "0.75 eV": 33, "1 eV": 29, "1.25 eV": 28, "1.5 eV": 20, "2 eV": 11, "3 eV": 11, "5 eV": 7.6}, "colour_CIELAB": {"L*": 69, "a*": 2, "b*": 3, "C*": 4}, "sunlight_absorbed_by_an_opaque_piece_percent": 51, "daylight_through_a_10_nm_film_percent": 40, "width_of_hyperbolic_range_eV": 0.0, "absorption_of_a_small_sphere_in_water_um2_per_um3": {"400 to 700 nm": 17, "700 to 1350 nm": 6.8}, "mean_interband_ε2_from_800_to_2500_nm": 30}, "structure": {"cell": {"a": 7.748, "c": 3.915}, "sites": [["Sc", "3f", 0.4023, 0, 0], ["Sc", "3g", 0.7564, 0, 0.5], ["Pd", "1a", 0, 0, 0], ["Sb", "2d", "1/3", "2/3", 0.5]], "relaxed_in": "r²SCAN", "starting_structure": "a calculated one from the Alexandria database"}, "ground_state": {"method": "r²SCAN", "program": "dft", "energy_above_hull_meV_per_atom": 28, "magnetic_order": "ferromagnetic"}, "notes_on_the_results": {"notes": ["The free electrons' plasma energy is 2.23 eV (1.5 across c and 3.3 along c). The plasmon is given for light polarised along c, where the crystal conducts best. That polarisation's ε₁ first rises through zero at 0.65 eV, but with an ε₂ of 39 that is too damped to count as a plasmon. The lowest zero that is sharp, or has little loss, is the plasmon at 14.39 eV.", "Up to 8 eV, the mean ε₂ of the transitions between bands has a local peak of 12 at 3.2 eV. For light polarised along c, the ε₂ of the transitions between bands is already over 1 at 0.3 eV, the lowest energy that is looked at, so no onset is given. A clear window, in which it stays under 1 just above the plasmon, is looked for only where the plasmon lies under 5 eV.", "At 633 nm, depending on the polarisation, it reflects 43% across c and 40% along c, a contrast of 3 points.", "The absorption of a small sphere of it in water has no strong, clear peak between 0.5 and 5 eV, but rises to 59 μm² per μm³ by 5 eV. The sphere's plasmon needs ε₁ near −3.5 and a small ε₂.", "From 4.83 eV to 5.51 eV, ε₁ is negative for one polarisation and positive for another, and that is the widest of several such stretches. But to count as hyperbolic it has to be larger in size than ε₂ in both, and no such range is 0.05 eV wide. Within that stretch it comes nearest at 5.13 eV, where ε is 0.71 + 7.2i across c and −0.72 + 7.6i along c."]}, "run_times": {"this_property": ["r²SCAN single point with independent-particle optics (9 atoms, 624 k-points, 155 bands, k·p interpolation between the k-points, spin-polarised): 4.6 min on 4 vCPUs (AMD EPYC)."]}}